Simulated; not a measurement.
{"formula": "La4Rh3Bi8", "space_group": "P-4m2", "property": "orbital make-up of the electronic states", "method": {"name": "r²SCAN+rVV10, with Löwdin's projections of the states", "program": "our DFT code", "known_error": "In our tests on 61 crystals, our DFT code and VASP agreed within 0.05 eV on a centre and 1 point on a share nine times in ten, but another choice of orbitals often changes a share by 10 to 60% of itself, and typically moves a centre by 0.1 eV, or by 0.3 for an early metal's d and 0.7 for a metal's p."}, "notes": ["Our DFT code projects the states on free atoms' orbitals, made orthogonal by Löwdin's method, and our own script averages over energy, so counts and shares are approximate.", "A shell's centre is the mean energy of the middle 80% of its filled states, over all its element's atoms, and its marks are the means around their 10% and 90% points. Its count includes its share of the bonds, so a formally empty shell has one too.", "Energies are from the Fermi level, and states are counted down to −12 eV, or −17 for La 5d, Bi 6s and Bi 6p. A shell may have gaps between its marks, so its centre is a mean and needn't be a level. Weight in a distant band can pull a mark far out, and the centre too.", "Densities of states are of both spins, and are converged to about 5%, except beside narrow peaks and in dips. Those at the Fermi level are averaged over about 0.1 eV, so beside a steep edge they take in its tail.", "The rest of the states lies in shells that aren't named, such as most elements' outer s, or in no orbital, as between the atoms. Most metals' empty p shells aren't projected on, so their neighbours' counts and shares take in part of that weight.", "The d shell of La is wide enough to take in part of the neighbours' states, so its weight in the filled states and at the Fermi level can be too high.", "The f shell of La is empty in the free atom, so its count is mixed in from other states, and its weight in the filled states and at the Fermi level depends much on the projection.", "These states are calculated without spin–orbit coupling, which would split Bi 6p.", "The remaining notes are on the crystal's structure and ground state.", "The magnetic orders were compared without spin–orbit coupling, which is strong on Rh, and can change which is lowest."], "caution": "The crystal's structure or ground state is in some doubt; see the notes after the results.", "values": {"filled_shells": {"La 5d": {"electrons_per_atom": 2.1, "centre_eV": null, "lower_mark_eV": null, "upper_mark_eV": -0.4}, "La 4f": {"electrons_per_atom": 0.2, "centre_eV": -1.54, "lower_mark_eV": -4.5, "upper_mark_eV": -0.2}, "Rh 4d": {"electrons_per_atom": 8.4, "centre_eV": -2.43, "lower_mark_eV": -3.9, "upper_mark_eV": -0.9}, "Bi 6s": {"electrons_per_atom": 1.7, "centre_eV": -10.87, "lower_mark_eV": -11.9, "upper_mark_eV": -7.4}, "Bi 6p": {"electrons_per_atom": 3.3, "centre_eV": -2.53, "lower_mark_eV": -4.5, "upper_mark_eV": -0.7}}, "states_at_the_fermi_level_per_eV_per_atom": 0.71, "mean_states_per_eV_per_atom_in_ranges_from_the_fermi_level": {"−1.5 to 0 eV": 0.73, "−0.3 to 0 eV": 0.62, "0 to 0.3 eV": 0.66, "0 to 1.5 eV": 0.47}, "shares_at_the_fermi_level_percent": {"Bi 6p": 39, "Rh 4d": 28, "La 5d": 24, "La 4f": 4, "Bi 6s": 2, "the rest": 3}, "states_at_the_fermi_level_per_eV_per_atom_of_its_element": {"La 5d": 0.64, "La 4f": 0.11, "Rh 4d": 1.01, "Bi 6s": 0.024, "Bi 6p": 0.52}}, "structure": {"cell": {"a": 4.613, "c": 19.88}, "sites": [["La", "2g", 0, 0.5, 0.1186], ["La", "2g", 0, 0.5, 0.6142], ["Rh", "1a", 0, 0, 0], ["Rh", "1b", 0.5, 0.5, 0], ["Rh", "1c", 0.5, 0.5, 0.5], ["Bi", "2e", 0, 0, 0.2517], ["Bi", "2f", 0.5, 0.5, 0.2524], ["Bi", "2g", 0, 0.5, 0.4329], ["Bi", "2g", 0, 0.5, 0.9246]], "relaxed_in": "r²SCAN+rVV10", "starting_structure": "a calculated one from the Alexandria database"}, "ground_state": {"method": "r²SCAN+rVV10", "program": "our DFT code", "energy_above_hull_meV_per_atom": 50, "magnetic_order": "ferromagnetic", "kind_of_order_is_decided_in_this_method": false}, "notes_on_the_results": {"notes": ["Part of La 5d lies far down, among the s bands, which pull its lower mark down to −8.0 eV, and can pull its centre too, which comes out at −2.27 eV, so neither is given as a value.", "Within 1.5 eV of the Fermi level the density of states, per eV and atom and averaged over about 0.1 eV, is highest (1.09) at the lower end of that range. Within 1.5 eV of the Fermi level it is lowest (0.26) at the upper end of that range.", "The remaining notes are on the crystal's structure and ground state.", "The magnetic order is undecided, since the lowest states are too close to rank with confidence. DFT often gives a metal weak moments that the real one lacks, so this one's may not be real."]}, "run_times": {"this_property": ["Our DFT code, r²SCAN+rVV10 single point with density of states (15 atoms, 192 k-points, 784-point k-mesh for the density of states, spin-polarised): 5.5 min on 16 vCPUs (Intel Xeon)."]}}